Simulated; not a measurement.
{"formula": "K2Cd(CO3)2", "space_group": "R-3m", "property": "spin–orbit splittings at the band edges", "method": {"name": "r²SCAN with spin–orbit coupling", "program": "dft", "known_error": "In our tests on 11 semiconductors with no atom heavier than tellurium, r²SCAN's split-off energies were typically 5% under the measured ones (in Carrier and Wei, arXiv:cond-mat/0403409), while its gaps are usually too narrow, and its spin splittings have had only one test against measurement (Sakano et al., arXiv:1205.3005)."}, "notes": ["The bands, and so the gap, were made self-consistent with spin–orbit coupling, with no atom moved.", "The crystal has an inversion, which with time reversal keeps every level twofold, so no band's spins are split.", "The remaining notes are on the crystal's structure and ground state.", "The gap in r²SCAN is typically 20 to 30% too narrow, by our tests."], "values": {"r²SCAN_gap_without_the_coupling_eV": 3.32, "r²SCAN_gap_with_the_coupling_eV": 3.32, "valence_top_at": "Γ", "conduction_bottom_at": "Γ", "valence_spin_splitting_meV": 0, "valence_spin_splitting_coefficient_α_eV_Å": 0, "conduction_spin_splitting_meV": 0, "conduction_spin_splitting_coefficient_α_eV_Å": 0}, "structure": {"cell": {"a": 5.312, "c": 17.951}, "sites": [["K", "6c", 0, 0, 0.2083], ["Cd", "3a", 0, 0, 0], ["C", "6c", 0, 0, 0.4114], ["O", "18h", 0.1401, 0.8599, 0.587]], "relaxed_in": "r²SCAN", "starting_structure": "a calculated one, made by putting other elements into a structure from the Materials Project or the Crystallography Open Database and relaxing it with the learned potential PET-OMat"}, "ground_state": {"method": "r²SCAN", "program": "dft", "energy_above_hull_meV_per_atom": 0, "magnetic_order": "none"}, "notes_on_the_results": {"notes": ["Without the coupling, neither edge is a threefold level that lies clear of the other bands, so no split-off energy is given."]}, "run_times": {"this_property": ["r²SCAN+SOC single point with band energies (11 atoms, 108 k-points, with a search for the band edges over many further k-points): 5 s on 16 vCPUs (Intel Xeon)."]}}